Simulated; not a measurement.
{"formula": "LiCuRhF6", "space_group": "C2/c", "property": "electric field gradients and quadrupole couplings", "method": {"name": "r²SCAN+U (U = 3 eV on Cu)", "program": "dft", "known_error": "In our tests on 74 crystals, none a known magnet or with a U, 83 quadrupole couplings lay typically 10% from the measured ones, but small ones can be far off, and in four salts with nearly degenerate d orbitals Fe's Mössbauer splittings were mostly 1.6 to 3 times too large."}, "notes": ["The gradients are for atoms at rest. Vzz is the tensor's principal value of largest size. A coupling is the size of eQVzz/h, for the isotope's tabulated quadrupole moment Q (Stone, IAEA, INDC(NDS)-0833, 2021). A site's number counts its element's sites in the structure's order.", "The gradients are those of the magnetic state, whose order, uneven filling of the orbitals or slight distortion can give a site a gradient or an asymmetry that the structure's symmetry forbids. Where it makes a site's atoms differ, the largest is given. An NQR line leaves out the hyperfine field of that order, which would split it.", "The remaining notes are on the crystal's structure and ground state.", "In our tests on five chlorides and bromides, the gap in r²SCAN with a U was up to 1.5 eV too narrow. We have tested no fluoride, whose gap may be several eV too narrow.", "r²SCAN+U can choose the wrong magnetic order, or give one to a crystal that really has none.", "Where Cu is beyond divalent, the gap and the moments can be false: r²SCAN with a U gave both to LaCuO₃, whose films are paramagnetic metals (Wang et al., arXiv:2504.07369, 2025).", "With a U, an order of the d orbitals can distort a crystal far more than it really does."], "caution": "The crystal's structure or ground state is in some doubt; see the notes after the results.", "values": {"sites": {"Li": {"Vzz_1e21_V_per_m2": -0.082, "asymmetry": 0.35, "isotope": "7Li", "quadrupole_coupling_size_MHz": 0.079, "highest_NQR_line_MHz": 0.04}, "Cu": {"Vzz_1e21_V_per_m2": 27.9, "asymmetry": 0.48, "Vzz_axis": "towards a neighbouring F", "isotope": "63Cu", "quadrupole_coupling_size_MHz": 148, "highest_NQR_line_MHz": 76.9}, "Rh": {"Vzz_1e21_V_per_m2": -2.23, "asymmetry": 0.16}, "F1": {"Vzz_1e21_V_per_m2": 15.5, "asymmetry": 0.49}, "F2": {"Vzz_1e21_V_per_m2": 14.3, "asymmetry": 0.67}, "F3": {"Vzz_1e21_V_per_m2": 16.4, "asymmetry": 0.4}}}, "structure": {"cell": {"a": 4.925, "b": 8.816, "c": 8.925, "beta": 92.28}, "sites": [["Li", "4e", 0, 0.3278, 0.25], ["Cu", "4a", 0, 0, 0], ["Rh", "4e", 0, 0.662, 0.25], ["F", "8f", 0.1735, 0.1642, 0.3727], ["F", "8f", 0.1755, 0.4963, 0.3737], ["F", "8f", 0.1771, 0.1762, 0.8688]], "relaxed_in": "r²SCAN+U (U = 3 eV on Cu)", "starting_structure": "a calculated one from the Alexandria database"}, "ground_state": {"method": "r²SCAN+U", "program": "dft", "energy_above_hull_meV_per_atom": 11, "magnetic_order": "antiferromagnetic"}, "notes_on_the_results": {"notes": ["By Löwdin's projections, Cu's d orbitals hold 9.14 electrons, and dxy + dx²−y² − (dxz + dyz)/2 − dz² is +0.76, with z along the axis of Vzz. These counts move charge from anions to cations, so they compare only between sites with like neighbours, and to about 0.03 electron. A positive imbalance makes Vzz more positive, but uneven p orbitals, which aren't counted, often outweigh it.", "The remaining notes are on the crystal's structure and ground state.", "The crystal's relaxation began in space group P-31c with 18 atoms in the primitive cell, and didn't keep that symmetry.", "The electrons with a U may settle in several states, and this is the lowest that a search found in this cell."]}, "run_times": {"this_property": ["r²SCAN+U single point with electric field gradients (18 atoms, 245 k-points, spin-polarised): 1.7 min on 16 vCPUs (Intel Xeon).", "r²SCAN+U single point (18 atoms, 245 k-points, spin-polarised): 1.8 min on 16 vCPUs (Intel Xeon).", "Together these used 55 vCPU-minutes."]}}